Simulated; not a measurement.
{"subject": "A step of wet etching: the Si–O bond of SiH₃–OSiH₃, attacked in water by HF₂⁻, with 3 further water molecules", "context": "The cluster is a free molecule that stands for one site of hydrogen silsesquioxane, with no lattice to hold it. The etchant is met in buffered and dilute HF. Clusters and etchants are crossed systematically, so this needn't be a workable etch, and one step's rate isn't a film's etch rate.", "cluster_smiles": "[SiH3][O:2][SiH3:1]", "etchant_smiles": "[F-:3].F", "numbered_atoms": "1 is the centre, 2 leaves it, and 3 or an atom like it attacks. Protons on N, O, S and halogens are free to move, so the names are of the starting forms.", "total_charge": -1, "method": {"search": "A learned potential (OrbMol-v2), with a correction for the solvent that we fitted to DFT, searched at random for the complexes, intermediates and saddles, with protons passing directly or by way of the other molecules. It kept only paths on which the named etchant breaks the named bond, though a water may bind the centre too, and which leave the cluster's other bonds whole. So an attack by another of the molecules, on another bond or on a capping group may be faster. Most of that search ran on a quicker network that we taught to copy the potential, which then refined the lowest. All structures are closed shells, so no path by way of radicals, or of the solid's own electrons and holes, was searched.", "structures_and_vibrations": "B3LYP-D4 in PySCF, in a C-PCM continuum of water with SMD's radii (but at least 2 Å for metals), then converged the lowest candidates, followed each saddle downhill to both its ends by relaxations in short steps, and gave the vibrations, by differences of its forces. Its basis is def2-SVP on H to F, and def2-TZVP on heavier atoms without the main groups' f functions, with diffuse functions on N, chalcogens and halogens. Every structure, vibration and energy here is from DFT or beyond. ", "energies": "Final energies are single points by PySCF, in the def2-TZVPD basis with density fitting, in SMD's continuum of water at 25 °C, with SMD18's radii for Br and I and at least 2 Å for each metal. Elements past Kr have def2's scalar-relativistic core potentials, and there is no other relativity, no spin–orbit coupling and no counterpoise correction. The second continuum is C-PCM, with 1.2 times the van der Waals radii (1.32 Å for H, and at least 2.4 Å for metals) and no surface tensions. The values in a vacuum are on the same structures. There most ions with two or more negative charges don't bind their last electrons, which only the basis holds in. CCSD(T) is a composite estimate of its basis limit in a vacuum, with ωB97M-V's solvation energy added: Hartree–Fock in quadruple zeta, MP2's correlation extrapolated from triple and quadruple zeta (both by PySCF), and Psi4's DLPNO-CCSD(T) less its local MP2 in triple zeta, with its normal cut-offs, but for a tight one on pairs and looser ones on triples. The bases are jun-cc-pV(n+d)Z for H, B to F and Al to Cl, cc-pwCVnZ for the d block, and aug-cc-pwCVnZ less its highest diffuse shell for the heavier p block, with core potentials from Cu on. The d block's outer cores and the heavier p block's d shells are correlated, and other cores are frozen. On 14 small reactions of ours, the local approximation was 0.014 eV (0.6% of their mean size) from canonical CCSD(T) on average, and at most 0.04 eV (3%), and bound every complex a little too weakly.", "charges_and_bond_orders": "Charges, Wiberg's bond orders (both in intrinsic atomic orbitals) and frontier levels are ωB97M-V's in SMD. Atoms are numbered by their lines in that point's own structure, and angles are in degrees.", "free_energies": "A free energy adds to each method's energy the zero-point and thermal terms of a rigid rotor and harmonic oscillator, with Grimme's free-rotor entropy for soft modes, at 1 mol/L. Each state is the lowest arrangement that was found for it, with no symmetry number or entropy of conformers, so values are for one bond. Changes of conformer and of hydrogen bonds, the moves of protons away from an intermediate's centre or within the reactants' and products' complexes, and a metal's uptake of water are all taken to be fast.", "barriers_and_rates": "The barrier is the largest rise in free energy along the path, from the separate reactants, their complex, or any intermediate that is reached before that rise's top. B3LYP-D4, with estimated thermal terms, judges which minima off the path are so reached. But where such a minimum seemed deep enough to raise the barrier, and its way in lay within about 30 kJ/mol of that top, ωB97M-V at 25 °C settles it for all methods. Every method's barrier is along the path that is lowest by ωB97M-V, which needn't be its own lowest. Rates are Eyring's, with no tunnelling or recrossing. The continuum is that of pure water at 25 °C at every temperature, which is a rough stand-in for a hot or concentrated bath, and its own entropy is counted in the energy. Bringing molecules together costs a gas's entropy here, so a barrier from the separate reactants probably grows too fast with temperature, by roughly 15 kJ/mol in 100 K, and these rates give no reliable activation energy."}, "known_errors": "These calculations missed their check against measurements, in every method. On 31 measured rates of molecules in water, ωB97M-V's barriers are 13 kJ/mol (17%) off on average, which is over a hundredfold in rate. It orders 49 of 53 clearly different pairs of molecules' rates rightly, but its differences are about as far off as the measured ones are large. Against 19 etch rates of Si, Ge and their compounds, each taken as one site's barrier, it's 27 kJ/mol (30%) off, and orders only 16 of 21 clear pairs rightly, so it doesn't predict selectivities. Its 22 activation energies are 30 kJ/mol (51%) too low on average. No molecule tested an oxidation, fluoride's attack on Si, or any bond of Si or Ge but Si–O, and nothing tested HfO₂, ZrO₂, a low-k film or any III–V compound but AlN. For Si–O bonds, ωB97M-V's barriers are 13 kJ/mol (19%) too high on average for four methylsiloxanes with H₃O⁺ and OH⁻, but 30 (30%) too low against six etch rates of silica. In our own tests, three new searches in place of the one, with an earlier and less thorough way of following them up, moved 102 barriers by 4 kJ/mol (6%) on average, 13 of them by over 10, and by at most 26. Converging and vibrating the structures again in a triple-zeta basis on every atom moved 21 smaller cases' barriers by 1.2 kJ/mol (1.4%) on average, and by at most 4. The forces leave out the grid's response. Adding it, on a finer grid, moved 34 structures' free energies by 0.3 kJ/mol on average (0.4% of a typical barrier), and by at most 3.", "separate_reactants": {"about": "The zero of every level is the cluster alone at 1 mol/L, and the etchant together with its waters at 1 mol/L, each in the continuum. The etchant's waters are arranged as in a further search, for forms with fewer hydrogen bonds, whose softer vibrations lower the free energy. ", "cluster": {"centre": "Si3", "centre's_charge": 1.05, "centre's_neighbours": [{"atoms": "Si3–O2", "group": "O(Si), which leaves", "length_ang": 1.645, "bond_order": 0.73, "charge": -1.02, "hydrogen_bonds_accepted": 0}, {"atoms": "Si3–H7", "group": "H", "length_ang": 1.48, "bond_order": 0.92, "charge": -0.17, "angle_from_the_leaving_atom": 108}, {"atoms": "Si3–H8", "group": "H", "length_ang": 1.483, "bond_order": 0.91, "charge": -0.18, "angle_from_the_leaving_atom": 110}, {"atoms": "Si3–H9", "group": "H", "length_ang": 1.483, "bond_order": 0.91, "charge": -0.18, "angle_from_the_leaving_atom": 110}], "highest_filled_eV": -10.886, "lowest_empty_eV": 0.977, "imaginary_modes_counted_as_real_per_cm": ["21i"]}, "etchant_with_its_waters": {"molecules": "HF₂⁻ + 3 H₂O", "highest_filled_eV": -11.33, "imaginary_modes_counted_as_real_per_cm": ["52i"]}}, "mechanism": "associative: the centre takes a new group, and the bond breaks afterwards", "lowest_path_found": [{"point": "the reactants' complex", "molecules": "Si₂H₆O + HF₂⁻ + 3 H₂O", "free_energy_at_25_C_kJ_per_mol": {"ωB97M-V": 43.8, "PBE0-D3(BJ)": 40.5, "r²SCAN-D4": 38.0, "LC-ωPBE-D3(BJ)": 44.9, "CCSD(T)": 49.1, "ωB97M-V in C-PCM": 44.1}, "energy_without_thermal_terms_by_ωB97M-V_kJ_per_mol": -23.6, "centre": "Si3", "centre's_charge": 1.02, "centre's_neighbours": [{"atoms": "Si3–O2", "group": "O(Si), which leaves", "length_ang": 1.658, "bond_order": 0.71, "charge": -1.01, "hydrogen_bonds_accepted": 1}, {"atoms": "Si3–H12", "group": "H", "length_ang": 1.482, "bond_order": 0.91, "charge": -0.17, "angle_from_the_leaving_atom": 110}, {"atoms": "Si3–H13", "group": "H", "length_ang": 1.478, "bond_order": 0.93, "charge": -0.16, "angle_from_the_leaving_atom": 107}, {"atoms": "Si3–H14", "group": "H", "length_ang": 1.483, "bond_order": 0.91, "charge": -0.17, "angle_from_the_leaving_atom": 109}]}, {"point": "saddle 1", "what": "Between the two ends of its descents, Si3–F4 forms, H15 moves from O6 to F5 and H16 moves from F4 to O6.", "unstable_mode_per_cm": "131i", "that_mode_mostly_changes": ["Si3–F4", "F4–H16"], "free_energy_at_25_C_kJ_per_mol": {"ωB97M-V": 70.4, "PBE0-D3(BJ)": 71.3, "r²SCAN-D4": 62.6, "LC-ωPBE-D3(BJ)": 74.0, "CCSD(T)": 82.4, "ωB97M-V in C-PCM": 68.5}, "energy_without_thermal_terms_by_ωB97M-V_kJ_per_mol": 4.4, "centre": "Si3", "centre's_charge": 1.02, "centre's_neighbours": [{"atoms": "Si3–O2", "group": "O(Si), which leaves", "length_ang": 1.684, "bond_order": 0.67, "charge": -1.01, "hydrogen_bonds_accepted": 1}, {"atoms": "Si3–F4", "group": "F", "length_ang": 2.184, "bond_order": 0.19, "charge": -0.69, "hydrogen_bonds_accepted": 1, "angle_from_the_leaving_atom": 82}, {"atoms": "Si3–H12", "group": "H", "length_ang": 1.512, "bond_order": 0.84, "charge": -0.25, "angle_from_the_leaving_atom": 98}, {"atoms": "Si3–H13", "group": "H", "length_ang": 1.481, "bond_order": 0.9, "charge": -0.19, "angle_from_the_leaving_atom": 117}, {"atoms": "Si3–H14", "group": "H", "length_ang": 1.481, "bond_order": 0.9, "charge": -0.19, "angle_from_the_leaving_atom": 117}], "other_changing_bonds": [{"atoms": "F4–H16", "length_ang": 1.471, "bond_order": 0.18}, {"atoms": "F5–H15", "length_ang": 1.119, "bond_order": 0.43}, {"atoms": "O6–H15", "length_ang": 1.231, "bond_order": 0.4}, {"atoms": "O6–H16", "length_ang": 1.025, "bond_order": 0.66}], "other_imaginary_modes_counted_as_real_per_cm": ["28i"]}, {"point": "intermediate 1", "what": "an adduct", "molecules": "Si₂H₆OF⁻ + HF + 3 H₂O", "free_energy_at_25_C_kJ_per_mol": {"ωB97M-V": 41.7, "PBE0-D3(BJ)": 40.5, "r²SCAN-D4": 36.9, "LC-ωPBE-D3(BJ)": 45.9, "CCSD(T)": 48.9, "ωB97M-V in C-PCM": 33.2}, "energy_without_thermal_terms_by_ωB97M-V_kJ_per_mol": -31.3, "centre": "Si3", "centre's_charge": 1.03, "centre's_neighbours": [{"atoms": "Si3–O2", "group": "O(Si), which leaves", "length_ang": 1.819, "bond_order": 0.49, "charge": -1.03, "hydrogen_bonds_accepted": 1}, {"atoms": "Si3–F4", "group": "F", "length_ang": 1.837, "bond_order": 0.37, "charge": -0.67, "hydrogen_bonds_accepted": 1, "angle_from_the_leaving_atom": 177}, {"atoms": "Si3–H12", "group": "H", "length_ang": 1.484, "bond_order": 0.9, "charge": -0.21, "angle_from_the_leaving_atom": 90}, {"atoms": "Si3–H13", "group": "H", "length_ang": 1.489, "bond_order": 0.89, "charge": -0.2, "angle_from_the_leaving_atom": 94}, {"atoms": "Si3–H14", "group": "H", "length_ang": 1.487, "bond_order": 0.89, "charge": -0.22, "angle_from_the_leaving_atom": 92}]}, {"point": "saddle 2", "what": "Between the two ends of its descents, Si3–O2 breaks, H16 moves from O6 to O2 and H17 moves from F5 to O6.", "unstable_mode_per_cm": "687i", "that_mode_mostly_changes": ["O2–H16", "O6–H16"], "free_energy_at_25_C_kJ_per_mol": {"ωB97M-V": 55.0, "PBE0-D3(BJ)": 48.7, "r²SCAN-D4": 42.4, "LC-ωPBE-D3(BJ)": 54.4, "CCSD(T)": 66.4, "ωB97M-V in C-PCM": 53.7}, "energy_without_thermal_terms_by_ωB97M-V_kJ_per_mol": -7.7, "centre": "Si3", "centre's_charge": 1.05, "centre's_neighbours": [{"atoms": "Si3–O2", "group": "O(Si), which leaves", "length_ang": 2.096, "bond_order": 0.3, "charge": -0.93, "hydrogen_bonds_accepted": 2}, {"atoms": "Si3–F4", "group": "F", "length_ang": 1.708, "bond_order": 0.48, "charge": -0.66, "hydrogen_bonds_accepted": 0, "angle_from_the_leaving_atom": 179}, {"atoms": "Si3–H12", "group": "H", "length_ang": 1.479, "bond_order": 0.9, "charge": -0.2, "angle_from_the_leaving_atom": 85}, {"atoms": "Si3–H13", "group": "H", "length_ang": 1.476, "bond_order": 0.91, "charge": -0.2, "angle_from_the_leaving_atom": 83}, {"atoms": "Si3–H14", "group": "H", "length_ang": 1.481, "bond_order": 0.9, "charge": -0.2, "angle_from_the_leaving_atom": 84}], "other_changing_bonds": [{"atoms": "O2–H16", "length_ang": 1.207, "bond_order": 0.42}, {"atoms": "F5–H17", "length_ang": 1.314, "bond_order": 0.27}, {"atoms": "O6–H16", "length_ang": 1.207, "bond_order": 0.42}, {"atoms": "O6–H17", "length_ang": 1.08, "bond_order": 0.57}]}, {"point": "the products' complex", "molecules": "SiH₃F₂⁻ + SiH₄O + 3 H₂O", "free_energy_at_25_C_kJ_per_mol": {"ωB97M-V": 14.2, "PBE0-D3(BJ)": 18.8, "r²SCAN-D4": 13.5, "LC-ωPBE-D3(BJ)": 21.7, "CCSD(T)": 22.2, "ωB97M-V in C-PCM": 14.4}, "energy_without_thermal_terms_by_ωB97M-V_kJ_per_mol": -60.2, "centre": "Si3", "centre's_charge": 1.1, "centre's_neighbours": [{"atoms": "Si3–O2", "group": "OH(Si), which leaves", "length_ang": 4.145, "bond_order": 0, "charge": -0.92, "hydrogen_bonds_accepted": 1}, {"atoms": "Si3–F4", "group": "F", "length_ang": 1.744, "bond_order": 0.45, "charge": -0.69, "hydrogen_bonds_accepted": 0}, {"atoms": "Si3–F5", "group": "F", "length_ang": 1.863, "bond_order": 0.36, "charge": -0.64, "hydrogen_bonds_accepted": 2}, {"atoms": "Si3–H12", "group": "H", "length_ang": 1.486, "bond_order": 0.9, "charge": -0.21}, {"atoms": "Si3–H13", "group": "H", "length_ang": 1.484, "bond_order": 0.89, "charge": -0.22}, {"atoms": "Si3–H14", "group": "H", "length_ang": 1.485, "bond_order": 0.89, "charge": -0.22}]}], "barrier": {"at_25_C_kJ_per_mol": {"ωB97M-V": 70.4, "PBE0-D3(BJ)": 71.3, "r²SCAN-D4": 62.6, "LC-ωPBE-D3(BJ)": 74.0, "CCSD(T)": 82.4, "ωB97M-V in C-PCM": 68.5}, "range_over_the_methods_kJ_per_mol": 19.8, "that_range_as_percent_of_ωB97M-V's_barrier": 28, "by_ωB97M-V_it_runs": "from the separate reactants to saddle 1", "its_parts_by_ωB97M-V_kJ_per_mol": {"energy_in_a_vacuum": -21.1, "the_continuum": 25.5, "zero_point_energy": 8.1, "thermal_enthalpy": -6.0, "minus_T_times_entropy": 63.8}, "the_same_rise_by_the_structures'_B3LYP-D4_kJ_per_mol": 78.4}, "rates": [{"celsius": 25, "barrier_by_ωB97M-V_kJ_per_mol": 70.4, "log10_of_the_rate_per_second_with_1_mol_per_L_of_etchant": {"ωB97M-V": 0.5, "PBE0-D3(BJ)": 0.3, "r²SCAN-D4": 1.8, "LC-ωPBE-D3(BJ)": -0.2, "CCSD(T)": -1.6, "ωB97M-V in C-PCM": 0.8}, "log10_of_the_dilute_rate_constant_from_the_separate_reactants_by_ωB97M-V_L_per_mol_s": 0.5}, {"celsius": 80, "barrier_by_ωB97M-V_kJ_per_mol": 81.5, "log10_of_the_rate_per_second_with_1_mol_per_L_of_etchant": {"ωB97M-V": 0.8, "PBE0-D3(BJ)": 0.7, "r²SCAN-D4": 2.0, "LC-ωPBE-D3(BJ)": 0.3, "CCSD(T)": -1.0, "ωB97M-V in C-PCM": 1.1}}], "net_reaction": {"about": "That bond's reaction with the neutral reagent, between separate molecules in the continuum with no explicit water, each at 1 mol/L but for water, which is pure. Against eight measured equilibria, ωB97M-V's net reactions are 28 kJ/mol (109%) too favourable for the four in which HF replaces a borate's OH, and 6 (47%) off on average for the rest. Against the NBS tables (Wagman et al., J. Phys. Chem. Ref. Data 11, Suppl. 2, 1982), ωB97M-V in SMD hydrates a lone HF 14 kJ/mol (43%) too weakly, and a water 4 kJ/mol (16%) too strongly, which by itself makes the side with HF too high.", "smiles": "F + [SiH3]O[SiH3] >> F[SiH3] + O[SiH3]", "free_energy_at_25_C_kJ_per_mol": {"ωB97M-V": -26.1, "PBE0-D3(BJ)": -23.7, "r²SCAN-D4": -27.6, "LC-ωPBE-D3(BJ)": -23.4, "CCSD(T)": -24.0, "ωB97M-V in C-PCM": -22.6}, "energy_without_thermal_terms_by_ωB97M-V_kJ_per_mol": -24.4}, "other_saddles_or_held_points": {"about": "These are the structures' own B3LYP-D4 energies, with no thermal terms, above the reactants' complex. None is on the paths above.", "list": [{"between": ["the products' complex", "an adduct"], "is_a_saddle": false, "energy_kJ_per_mol": 14.6, "changing_bonds_ang": ["O–Si 3.37"]}, {"between": ["intermediate 1", "an adduct"], "is_a_saddle": true, "energy_kJ_per_mol": 20.4, "changing_bonds_ang": ["O–H 1.17", "F–H 1.42", "O–H 1.04", "O–H 1.25"]}]}, "starts_in_the_search": 10062, "series": ["Si–OSiH₃, with OH or H on the centre, in which what changes is the number of H groups on the centre", "Si–OSiH₃, with OSiH₃ or H on the centre, in which what changes is the number of H groups on the centre", "SiH₃–OSiH₃ with each etchant"], "structures_ang": {"the separate cluster": ["Si -0.188 1.116 -1.108", "O 0.311 0.288 0.223", "Si 0.234 -1.075 1.139", "H 0.603 0.690 -2.288", "H -1.626 0.852 -1.357", "H 0.024 2.560 -0.858", "H 0.713 -0.742 2.499", "H -1.166 -1.562 1.203", "H 1.095 -2.128 0.547"], "the reactants' complex": ["Si 1.737 1.690 0.774", "O 0.717 1.230 -0.450", "Si 0.777 0.686 -2.015", "F -2.937 -1.001 -0.837", "F -1.199 -2.456 -1.115", "O -0.676 -0.546 2.579", "O -1.989 1.031 0.626", "O 0.644 -2.251 0.787", "H 2.740 2.644 0.241", "H 0.916 2.339 1.817", "H 2.430 0.501 1.322", "H 1.456 -0.630 -2.063", "H -0.615 0.570 -2.495", "H 1.529 1.660 -2.843", "H -2.074 -1.728 -0.981", "H -1.187 0.029 1.968", "H -0.178 -1.142 1.975", "H -2.377 0.310 0.075", "H -1.139 1.232 0.192", "H 1.431 -1.844 0.397", "H -0.005 -2.323 0.044"], "saddle 1": ["Si -1.750 0.599 1.625", "O -1.530 1.630 0.348", "Si -0.418 2.874 0.112", "F 0.899 1.454 1.121", "F 1.619 -2.479 0.565", "O 1.381 -0.392 -0.486", "O -0.958 -0.125 -1.887", "O 2.576 -4.437 -1.025", "H -3.200 0.279 1.644", "H -1.007 -0.670 1.457", "H -1.395 1.245 2.910", "H -1.343 3.838 -0.596", "H 0.603 2.660 -0.938", "H -0.036 3.665 1.304", "H 1.491 -1.482 0.074", "H 1.218 0.352 0.200", "H 0.566 -0.397 -1.051", "H -1.362 0.490 -1.242", "H -1.539 -0.901 -1.889", "H 2.209 -3.719 -0.461", "H 1.977 -4.481 -1.785"], "intermediate 1": ["Si 2.797 -0.208 -1.817", "O 1.226 -0.160 -1.381", "Si 0.139 1.221 -0.913", "F -1.019 2.558 -0.415", "F -0.147 -0.791 3.863", "O -1.520 -1.100 1.893", "O -2.655 1.323 1.307", "O 0.067 -2.198 -0.034", "H 3.042 0.564 -3.067", "H 3.685 0.360 -0.763", "H 3.197 -1.620 -2.050", "H -1.045 0.458 -1.380", "H 0.815 2.186 -1.823", "H 0.577 1.154 0.507", "H -0.715 -0.911 3.028", "H -1.915 -0.236 1.609", "H -0.972 -1.445 1.140", "H -2.110 1.842 0.667", "H -3.517 1.219 0.876", "H 0.524 -1.504 -0.578", "H -0.455 -2.712 -0.669"], "saddle 2": ["Si 0.878 -0.553 2.470", "O 0.317 0.012 1.018", "Si 1.219 1.647 0.066", "F 1.968 2.958 -0.732", "F -2.624 -0.128 -1.685", "O -2.066 0.044 0.636", "O -0.729 -1.142 -3.116", "O 0.835 -2.004 -0.978", "H 1.273 0.577 3.350", "H 2.062 -1.420 2.249", "H -0.195 -1.337 3.130", "H 0.474 2.466 1.047", "H 0.504 1.134 -1.119", "H 2.479 1.005 0.503", "H -2.421 0.883 0.970", "H -0.875 0.033 0.828", "H -2.315 -0.018 -0.412", "H -0.286 -0.408 -3.568", "H -1.470 -0.718 -2.595", "H 0.658 -1.319 -0.304", "H 0.312 -1.712 -1.760"], "the products' complex": ["Si -0.057 -2.636 -0.765", "O -1.208 -1.541 -0.310", "Si 2.026 1.038 -0.579", "F 3.489 0.088 -0.591", "F 0.468 2.060 -0.570", "O -1.709 0.827 -1.715", "O -1.284 -0.563 2.151", "O -0.900 2.098 1.731", "H 1.251 -2.335 -0.131", "H -0.455 -4.017 -0.387", "H 0.062 -2.554 -2.239", "H 2.772 2.304 -0.796", "H 1.462 0.304 -1.740", "H 1.681 0.610 0.800", "H -0.537 -0.865 2.690", "H -0.408 2.139 0.877", "H -0.948 1.341 -1.377", "H -1.223 -1.211 0.637", "H -1.141 0.413 2.034", "H -1.744 2.543 1.557", "H -1.597 -0.043 -1.277"]}, "run_times": ["search by a learned potential (OrbMol-v2) plus a model of solvation, 2 runs (12 to 21 atoms): 333 to 1,287 s each on 16 vCPUs (AMD EPYC, Intel Xeon).", "convergence of saddles, with the descents to their ends, by B3LYP-D4 in C-PCM water, in PySCF, 4 runs (21 atoms): 270 to 441 s each on 8 vCPUs (AMD EPYC).", "relaxation of the lowest candidates by B3LYP-D4 in C-PCM water, in PySCF, 3 runs (21 atoms): 245 to 331 s each on 8 vCPUs (AMD EPYC).", "vibrations by B3LYP-D4 in C-PCM water, in PySCF, 5 runs (21 atoms): 285 to 423 s each on 16 vCPUs (AMD EPYC, Intel Xeon).", "search by a learned potential (OrbMol-v2) plus a model of solvation, 4 runs (2 to 9 atoms): 11 to 188 s each on 4 vCPUs (AMD EPYC, Intel Xeon).", "relaxation of the lowest candidates by B3LYP-D4 in C-PCM water, in PySCF, 5 runs (2 to 12 atoms): 12 to 113 s each on 4 vCPUs (AMD EPYC).", "vibrations by B3LYP-D4 in C-PCM water, in PySCF, 5 runs (2 to 12 atoms): 7 to 189 s each on 4 vCPUs (AMD EPYC).", "def2-TZVPD single points in PySCF, in four functionals in SMD water, and in ωB97M-V also in C-PCM and a vacuum, 10 runs (2 to 21 atoms): 11 to 380 s each on 4 vCPUs (AMD EPYC, Intel Xeon)."]}